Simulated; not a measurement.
{"step": "SiIOCH(CH3)2* → SiOCH(CH3)2* + I*", "face": "C54-TiSi₂(131)", "about": "Part of a network of reactions for the thermal atomic layer deposition of TiSi2 on itself. The slab was cut from the crystal at rev-vdW-DF2's lattice (a = 4.805, b = 8.267, c = 8.541 Å), and is 7.5 Å thick, with its lowest 50% of atoms held and Si and Ti outermost. In rev-vdW-DF2 its surface energy is 10% above that of the lowest face that was tried, (111), at chemical potentials midway between those of the film's equilibria with its two neighbouring solids. In rev-vdW-DF2's tests of this slab with Cl, CO and an adatom, a finer k-mesh than the energies' moved an energy of adsorption by up to 0.01 eV (0.8%), a wider cell (where the site was the same) by 0.008 eV (0.5%), and more held layers by 0.01 eV (0.7%), where the percentages are of those energies' mean size. By rev-vdW-DF2's static energies this ending would take up more Si even at the film's Si-poor limit, so a lone fragment here binds to a face that would probably be partly covered. The film is taken to be this form of the crystal, though it may grow in another, or be amorphous.", "method": "Plane-wave PAW DFT in our DFT code. rev-vdW-DF2 made the structures and vibrations, from starts that learned potentials proposed, and r²SCAN+rVV10, optB88-vdW and RPBE are single points on those structures. optB88-vdW is close kin to rev-vdW-DF2, so their agreement shows little, and RPBE has no dispersion, so it binds large fragments too weakly. A star marks what is adsorbed. Each fragment is alone in its cell on a clean face, where a film that grows is crowded and rough. Energies are electronic, with no zero-point energy unless they say so. The slab is Ti24Si48, with its lowest 36 atoms held, in a cell of 1.11 nm² by 25 Å, with a dipole correction. Its k-mesh is 2×2 shifted for structures and 3×3 shifted for energies, which are extrapolated from a Gaussian smearing of 0.2 eV. Each energy had a search for lower electronic states. rev-vdW-DF2's also tested for a magnet, and the other methods have spin only where it found one. Wavenumbers are with the slab held still, so by the reduced mass the stretch of a bond to one of its atoms is too low, by up to about half where that atom is much the lighter. Reactants and products are each at their lowest found, and apart, from runs that aren't among those timed here. Atoms count as bonded within 1.22 times the sum of their covalent radii plus 0.1 Å, and hollows of different stacking aren't told apart.", "search": "The learned potential PET-MAD began 18 scans and 40 guesses with the bonds half made, and refined the lowest, which it also tried at 24 other places. Another learned potential climbed from 32 copies of the lowest tops. DFT tried 3 of the lowest paths, and a lower one may exist. Moves between sites and conformers are taken to be faster than the step. One calculator jumped between all these structures, which is the likely cause of any warning on its trajectory's energy.", "known_errors": ["Against 15 barriers of small molecules on Ru, Rh, Ir and NiAl, derived from measurements (three are those of functionals that match molecular beams, one of them RPBE), the mean absolute error was 0.41 eV (46% of the mean size) in rev-vdW-DF2, 0.50 (55%) in r²SCAN+rVV10, 0.35 (39%) in optB88-vdW and 0.16 (18%) in RPBE. On average rev-vdW-DF2 put the 7 from the gas 0.56 eV (77%) too low, the 5 splittings on the surface 0.29 eV (31%) too low and the 3 recombinations 0.28 eV (22%) too high. In rev-vdW-DF2, 29 differences between them of over 0.2 eV (0.87 on average) were 58% off, and 86% had the right sign. So rev-vdW-DF2 missed our pass mark (0.2 eV and 25%, with differences under 50% off and 85% right in sign). RPBE met it. Trends between faces are barely tested. No measured case had a halogen, a precursor or a large ligand, or was on Mo or a silicide.", "A random 162 steps were searched again on PET-MAD alone, about three times as hard and from another seed. In rev-vdW-DF2 its top was over 0.1 eV lower (about 14% of a typical barrier) in 24, and that much higher in 11. Only 10 of the lower ones were converged saddles that lead to the products, and those were at most 0.5 eV lower.", "As a test of the program alone, VASP made r²SCAN+rVV10 single points on the same structures for 1099 steps of smaller fragments without spin. Its barriers differed from our DFT code's by a mean 0.004 eV (0.6% of their mean size), and by at most 0.03."], "outcome": "The top is a saddle that was converged on DFT's forces, with a negative curvature along its mode. DFT relaxations from its two sides gave the structures before and after it. Those could stop at 0.05 eV/Å, so either may be a shelf and no true minimum.", "top_above_the_reactants_eV": {"rev-vdW-DF2": 0.02, "r²SCAN+rVV10": 0.07, "optB88-vdW": -0.01, "RPBE": 0.0, "range": "0.08 eV, of values near zero (0.08 eV without RPBE)"}, "reaction_energy_eV": {"rev-vdW-DF2": -0.37, "r²SCAN+rVV10": -0.26, "optB88-vdW": -0.42, "RPBE": -0.4, "range": "0.16 eV, 44% of their mean size (0.16 eV without RPBE)", "signs": "agree"}, "rates": {"about": "By transition-state theory, at kT/h over the highest in free energy of the top and the two sides, with no tunnelling, diffusion or count of equivalent paths. Where two fragments meet, a constant is per site, and is to be multiplied by both coverages. The adsorbate's atoms vibrate harmonically on a rigid slab, with imaginary modes and those under 50 cm⁻¹ raised to that, which understates the entropy of what is loosely bound.", "°C": [200, 300, 400], "forward": {"rev-vdW-DF2_zero_point_change_to_the_top_eV": -0.01, "rev-vdW-DF2_prefactor_over_the_top_at_300_°C_per_s": "1.8e+12", "log10_rate_constant_per_s": {"rev-vdW-DF2": [12.1, 12.1, 12.2], "r²SCAN+rVV10": [11.5, 11.7, 11.8], "optB88-vdW": [12.4, 12.4, 12.4], "RPBE": [12.3, 12.3, 12.3], "range": [0.9, 0.7, 0.6], "range_without_RPBE": [0.9, 0.7, 0.6]}}, "backward": {"rev-vdW-DF2_zero_point_change_to_the_top_eV": 0.01, "rev-vdW-DF2_prefactor_over_the_top_at_300_°C_per_s": "1.3e+12", "log10_rate_constant_per_s": {"rev-vdW-DF2": [7.9, 8.6, 9.2], "r²SCAN+rVV10": [8.5, 9.1, 9.6], "optB88-vdW": [7.8, 8.5, 9.1], "RPBE": [7.7, 8.5, 9.0], "range": [0.8, 0.6, 0.6], "range_without_RPBE": [0.7, 0.6, 0.5]}}}, "in_rev-vdW-DF2": {"apart": {"SiIOCH(CH3)2*": "O to 1 Ti; Si to 3 Si and 2 Ti; I to 1 Ti", "SiOCH(CH3)2*": "O to 1 Ti; Si to 3 Si and 2 Ti", "I*": "I to 1 Ti"}, "along_the_path": {"before": {"eV_against_the_top_on_the_structures_mesh": -0.02, "parting_Si12–I13_Å": 2.77, "bonded": "O to 1 Ti; Si to 3 Si and 2 Ti; I to 1 Ti"}, "top": {"eV_against_the_top_on_the_structures_mesh": 0.0, "parting_Si12–I13_Å": 3.27, "bonded": "O to 1 Ti; Si to 3 Si and 2 Ti; I to 1 Ti"}, "after": {"eV_against_the_top_on_the_structures_mesh": -0.27, "parting_Si12–I13_Å": 4.34, "bonded": "O to 1 Ti; Si to 3 Si and 2 Ti; I to 2 Ti"}}, "at_the_top": {"bonds_to_the_slab_Å": {"O11–Ti(s)": [2.11], "Si12–Si(s)": [2.34, 2.37, 2.62], "Si12–Ti(s)": [2.7, 2.75], "I13–Ti(s)": [2.74]}, "own_bonds_Å": {"C1–C5": 1.52, "C5–C7": 1.52, "C5–O11": 1.47, "O11–Si12": 1.76}, "bader_charge_e": -0.72, "bader_charges_e": {"C1": 0.02, "C5": 0.43, "C7": 0.02, "O11": -1.33, "Si12": 0.57, "I13": -0.5}, "work_function_eV": {"clean": 4.38, "with_it": 4.2}, "d_band_centre_of_the_bonded_atoms_when_clean_eV": 0.95, "largest_move_of_a_slab_atom_Å": 0.24, "wavenumbers_cm-1": "15i 29 45 53 78 109 129 148 223 230 268 285 314 334 410 427 586 828 894 908 916 1077 1122 1157 1313 1317 1354 1368 1425 1427 1441 1448 2931 2937 2947 3001 3009 3019 3024", "structure_Å": "C1 0.00 0.00 3.42; H2 -0.67 -0.82 3.11; H3 0.91 -0.03 2.80; H4 0.29 -0.17 4.47; C5 -0.69 1.35 3.30; H6 -1.61 1.36 3.90; C7 0.20 2.52 3.66; H8 0.52 2.44 4.71; H9 -0.33 3.47 3.53; H10 1.10 2.53 3.03; O11 -1.12 1.55 1.90; Si12 -2.61 1.24 1.03; I13 -3.92 -1.16 2.83; Ti(s) -0.22 2.04 0.06; Si(s) -1.63 0.03 -0.76; Si(s) -4.64 1.26 -0.63; Si(s) -2.85 3.30 -0.05; Ti(s) -3.82 -1.04 0.09"}}, "run_times": ["a search for a fragment's poses with the learned potential PET-MAD (85 atoms): 695 s on 16 vCPUs (AMD EPYC).", "a search for a step's saddles with the learned potential PET-MAD (85 atoms): 578 s on 16 vCPUs (Intel Xeon).", "rev-vdW-DF2 search for a saddle and its ends in our DFT code, with the learned potential PET-MAD choosing the steps, 2 runs (85 atoms): 456 to 713 s each on 16 vCPUs (AMD EPYC, Intel Xeon).", "rev-vdW-DF2 relaxation of a slab in our DFT code (72 atoms): 31 s on 16 vCPUs (AMD EPYC).", "rev-vdW-DF2 single point on a slab in our DFT code, with a search for lower electronic states, 3 runs (72 to 85 atoms): 14 to 344 s each on 16 vCPUs (AMD EPYC).", "r²SCAN+rVV10 single point on a slab in our DFT code, with a search for lower electronic states, 2 runs (72 to 85 atoms): 90 to 104 s each on 16 vCPUs (AMD EPYC).", "optB88-vdW single point on a slab in our DFT code, with a search for lower electronic states, 2 runs (72 to 85 atoms): 31 to 138 s each on 16 vCPUs (AMD EPYC, Intel Xeon).", "RPBE single point on a slab in our DFT code, with a search for lower electronic states, 2 runs (72 to 85 atoms): 40 to 55 s each on 16 vCPUs (AMD EPYC, Intel Xeon).", "searches for saddles and their ends with a learned potential, and not DFT (85 atoms): 52 s on one shared H100.", "rev-vdW-DF2 force constants of an adsorbate by finite differences in our DFT code, 3 runs (85 atoms): 605 to 935 s each on 16 vCPUs (Intel Xeon)."]}